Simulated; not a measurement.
{"material": "amorphous Hf₅₂Si₃₃La₁₅ oxide", "family": "amorphous high-κ oxides", "design": {"base": "Hf", "second": "Si", "second_percent": 33, "third": "La", "third_percent": 15, "fourth": null, "fourth_percent": 0, "nitrogen": 0}, "nominal_atomic_percent": {"Hf": 17.78, "La": 5.13, "O": 65.81, "Si": 11.28}, "method": "One cell of this glass, which learned potentials quenched from the melt and DFT then relaxed. One cell's values scatter about the glass's. Springs kept the hot anions from pairing. So fast a quench leaves more disorder than a real glass has, and the composition may really crystallise or unmix. VASP then calculated the cells in r²SCAN+rVV10 at one k-point, without spin. A cell counts as relaxed if no force is over 0.15 eV/Å. A learned potential proposes how the ions follow a strain or a field, and directions in which it slides are pinned. That can leave one cell's modulus a fifth too high. The moduli are Voigt's averages, an upper bound. Neighbours are counted within 1.32 times the cation's usual distance to its three nearest anions, and their means are over the cations. The mean bond length averages each kind of bond's median. The formation energy is from the elements' crystals and molecules, whose runs had their own cutoff and k-meshes, with no correction. The electrons' responses are plain r²SCAN's. The spectrum is of independent electrons on a finer mesh, with the empty bands raised by HSE06's shift. Tauc's line is fitted where α is 30,000 to 200,000 per cm, and no gap is given where it ends well below the cells' lowest transitions. The index is at 633 nm, from ε∞ in a finite field, with that spectrum's dispersion.", "check_against_measurements": {"summary": "Against measurements on dense films and bulk glasses of oxides and oxynitrides, this method's mean error, and its root-mean-square error in a change, were: density 1% low and 5% (45 cases); Young's modulus 18% low and 21% (29 cases); index 1% high and 3% (34 cases); dielectric constant κ 3% low and 37% (76 cases); Tauc gap 13% low and 23% (31 cases, and 1 with no value). Over amorphous materials of all sorts, they were 1% high and 2% for 50 bond lengths, and 1% high and 13% for 53 coordination numbers. No formation energy or thermal conductivity was compared.", "properties": {"density": {"bar": "met", "least_change_taken_as_resolved": "12%"}, "Young's modulus": {"bar": "missed, with an error in a change of 21% (23% among films), against a bar of 11% and 64% for predicting no change", "least_change_taken_as_resolved": "26%"}, "refractive index": {"bar": "missed, with an error in a change of 4.1% among films, against a bar of 3.5% and 19% for predicting no change", "least_change_taken_as_resolved": "7%"}, "dielectric constant κ": {"bar": "missed, with an error in a change of 37% (45% among films), against a bar of 15% and 90% for predicting no change", "least_change_taken_as_resolved": "57%"}, "Tauc gap": {"bar": "missed, with an error in a change of 23%, against a bar of 9% and 39% for predicting no change", "least_change_taken_as_resolved": "26%"}, "mean bond length": {"bar": "missed, with an error in a change of 2.7% among films, against a bar of 2% and 22% for predicting no change", "least_change_taken_as_resolved": "4%"}, "mean coordination number": {"bar": "missed, with an error in a change of 13% (15% among films), against a bar of 10% and 69% for predicting no change", "least_change_taken_as_resolved": "17%"}}}, "atoms_in_the_cell": {"Hf": 18, "La": 4, "O": 66, "Si": 12}, "density_g_per_cm3": 6.708, "youngs_modulus_gpa": 107.997, "mean_coordination": 5.559, "mean_bond_length_angstrom": 2.045, "formation_energy_ev_per_atom": -3.46, "static_dielectric_constant": 15.978, "refractive_index": 1.905, "tauc_gap_ev": 5.877, "bulk_modulus_gpa": 105.497, "shear_modulus_gpa": 40.619, "electronic_dielectric_constant": 3.544, "hse06_gap_between_levels_at_gamma_ev": 5.62, "failures": [], "structure_from_the_learned_potential": {"cubic_cell_side_angstrom": 10.883, "positions_angstrom": {"Hf": [[3.725, 9.133, 6.005], [5.688, 5.719, 9.173], [3.442, 8.499, 9.37], [2.654, 5.094, 0.329], [1.551, 2.248, 1.617], [1.704, 6.942, 4.997], [3.558, 4.61, 3.864], [2.885, 5.034, 7.61], [5.237, 7.319, 2.921], [3.638, 10.784, 1.612], [8.407, 8.338, 3.075], [9.612, 8.067, 6.684], [6.428, 6.202, 5.86], [6.202, 9.246, 0.165], [10.122, 10.229, 0.568], [2.043, 8.032, 1.774], [8.623, 4.322, 9.478], [0.242, 6.955, 9.942]], "La": [[8.099, 0.4, 8.676], [0.513, 2.41, 9.138], [0.195, 10.435, 4.281], [3.88, 1.239, 8.493]], "O": [[3.796, 9.79, 7.865], [0.902, 6.094, 1.196], [8.131, 9.994, 0.015], [9.239, 6.651, 2.266], [0.557, 2.446, 3.523], [9.935, 7.579, 8.56], [1.395, 3.575, 0.024], [5.17, 7.509, 9.943], [2.41, 3.177, 7.935], [6.843, 4.908, 10.768], [9.503, 8.595, 4.728], [4.058, 2.816, 4.497], [5.587, 8.178, 6.642], [1.589, 0.509, 8.211], [0.305, 5.115, 3.499], [7.679, 2.07, 6.744], [3.973, 4.797, 9.702], [6.938, 4.158, 8.295], [0.084, 6.341, 6.145], [7.542, 2.09, 4.01], [0.101, 1.178, 0.725], [6.368, 9.52, 8.976], [2.962, 1.362, 0.47], [6.682, 4.246, 5.727], [6.964, 7.298, 4.155], [8.015, 9.185, 7.157], [7.628, 2.012, 1.33], [9.819, 4.467, 7.815], [2.652, 7.22, 0.006], [4.79, 5.538, 1.57], [9.346, 0.63, 5.365], [2.622, 1.072, 3.122], [5.3, 2.964, 0.823], [3.487, 0.358, 5.627], [10.32, 10.597, 9.268], [9.83, 5.504, 10.392], [4.988, 9.052, 4.346], [4.015, 9.906, 10.531], [4.939, 0.533, 3.423], [1.645, 5.766, 9.013], [2.841, 7.353, 6.656], [1.444, 8.808, 9.034], [5.031, 5.839, 4.401], [0.12, 9.571, 6.855], [6.339, 1.483, 9.777], [5.143, 2.521, 7.224], [4.847, 5.582, 7.328], [6.803, 4.192, 2.525], [4.107, 8.704, 1.892], [0.584, 7.591, 3.223], [9.712, 9.876, 2.461], [9.943, 3.899, 5.33], [1.782, 9.964, 1.823], [2.46, 5.018, 5.485], [2.984, 6.709, 3.266], [7.147, 9.944, 3.095], [5.696, 0.217, 1.016], [9.109, 2.468, 9.597], [6.62, 0.134, 5.425], [8.548, 6.181, 6.122], [9.285, 3.563, 2.719], [6.681, 7.865, 1.546], [0.152, 8.45, 0.455], [7.07, 6.915, 8.146], [2.702, 4.007, 2.121], [2.082, 8.94, 4.819]], "Si": [[6.26, 1.661, 0.483], [6.517, 3.256, 6.969], [6.698, 8.467, 7.79], [5.997, 10.325, 4.087], [5.935, 4.439, 1.179], [0.678, 10.06, 8.316], [7.883, 1.211, 5.329], [10.765, 6.304, 2.459], [9.805, 5.153, 6.359], [7.817, 2.925, 2.673], [10.473, 3.675, 3.814], [3.726, 1.267, 4.326]]}}, "structure_relaxed_by_dft": {"cubic_cell_side_angstrom": 10.851, "positions_angstrom": {"Hf": [[3.699, 9.107, 5.984], [5.676, 5.695, 9.137], [3.438, 8.46, 9.339], [2.659, 5.087, 0.338], [1.544, 2.248, 1.594], [1.683, 6.909, 4.96], [3.564, 4.604, 3.837], [2.876, 5.042, 7.575], [5.225, 7.324, 2.919], [3.629, 10.757, 1.595], [8.402, 8.31, 3.064], [9.596, 8.046, 6.663], [6.414, 6.193, 5.835], [6.178, 9.203, 0.17], [10.095, 10.204, 0.562], [2.02, 8.022, 1.766], [8.576, 4.293, 9.484], [0.231, 6.924, 9.916]], "La": [[8.075, 0.391, 8.654], [0.508, 2.431, 9.089], [0.23, 10.427, 4.253], [3.877, 1.226, 8.538]], "O": [[3.771, 9.767, 7.841], [0.903, 6.062, 1.183], [8.102, 9.967, 0.023], [9.19, 6.604, 2.25], [0.552, 2.41, 3.516], [9.88, 7.564, 8.549], [1.401, 3.569, 0.01], [5.168, 7.483, 9.928], [2.398, 3.184, 7.907], [6.818, 4.884, 10.744], [9.498, 8.558, 4.711], [4.073, 2.821, 4.481], [5.554, 8.158, 6.625], [1.587, 0.512, 8.214], [0.317, 5.098, 3.5], [7.656, 2.062, 6.731], [3.954, 4.799, 9.651], [6.913, 4.15, 8.268], [0.089, 6.302, 6.145], [7.529, 2.078, 4.004], [0.086, 1.183, 0.718], [6.336, 9.506, 8.95], [2.948, 1.358, 0.43], [6.654, 4.234, 5.701], [6.952, 7.311, 4.156], [7.991, 9.16, 7.124], [7.607, 2.021, 1.325], [9.78, 4.442, 7.816], [2.663, 7.205, 0.017], [4.751, 5.514, 1.568], [9.34, 0.624, 5.38], [2.628, 1.093, 3.091], [5.267, 2.953, 0.841], [3.461, 0.348, 5.583], [10.283, 10.539, 9.241], [9.797, 5.467, 10.387], [4.965, 9.032, 4.324], [4.006, 9.887, 10.487], [4.943, 0.547, 3.4], [1.634, 5.77, 8.981], [2.82, 7.323, 6.634], [1.444, 8.771, 9.027], [5.021, 5.845, 4.383], [0.152, 9.529, 6.832], [6.308, 1.49, 9.747], [5.121, 2.495, 7.209], [4.836, 5.576, 7.294], [6.776, 4.193, 2.539], [4.097, 8.7, 1.875], [0.565, 7.558, 3.198], [9.69, 9.853, 2.455], [9.909, 3.871, 5.325], [1.757, 9.961, 1.814], [2.461, 5.005, 5.451], [2.974, 6.69, 3.243], [7.119, 9.902, 3.048], [5.679, 0.215, 1.013], [9.068, 2.436, 9.573], [6.615, 0.116, 5.407], [8.522, 6.158, 6.11], [9.267, 3.562, 2.707], [6.666, 7.811, 1.539], [0.159, 8.418, 0.473], [7.046, 6.899, 8.124], [2.681, 3.99, 2.117], [2.069, 8.903, 4.773]], "Si": [[6.238, 1.659, 0.489], [6.488, 3.242, 6.945], [6.673, 8.452, 7.764], [5.988, 10.294, 4.062], [5.911, 4.428, 1.19], [0.686, 10.021, 8.299], [7.873, 1.202, 5.322], [10.719, 6.263, 2.436], [9.77, 5.125, 6.357], [7.797, 2.927, 2.675], [10.449, 3.652, 3.813], [3.729, 1.275, 4.301]]}}, "run_times": ["melt and quench on the learned potential PET-MAD-S 1.6 (with VASP's single points, to correct its pressure), 6 runs (100 to 102 atoms): 5,151 to 7,364 s each on 4 vCPUs (AMD EPYC).", "r²SCAN+rVV10 relaxation in VASP, 6 runs (100 to 102 atoms): 292 to 3,160 s each on 16 vCPUs (AMD EPYC, Intel Xeon).", "r²SCAN response to a field in VASP, 4 runs (100 to 102 atoms): 1,309 to 2,462 s each on 16 vCPUs (AMD EPYC, Intel Xeon).", "r²SCAN+rVV10 force constants in VASP, 4 runs (100 to 102 atoms): 553 to 827 s each on 16 vCPUs (AMD EPYC).", "r²SCAN+rVV10 elastic constants in VASP, 6 runs (100 to 102 atoms): 1,068 to 1,814 s each on 16 vCPUs (AMD EPYC, Intel Xeon).", "HSE06 levels in VASP, 4 runs (100 to 102 atoms): 227 to 406 s each on 16 vCPUs (AMD EPYC, Intel Xeon).", "r²SCAN optical spectrum in VASP, 4 runs (100 to 102 atoms): 650 to 830 s each on 16 vCPUs (AMD EPYC, Intel Xeon)."]}